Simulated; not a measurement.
{"formula": "Sr2P4O12·6H2O", "space_group": "P-1", "property": "Bader charges", "method": {"name": "r²SCAN, with Bader's analysis of the density", "program": "our DFT code", "known_error": "In our tests on over 100 crystals, our DFT code's and VASP's mean charges of an element differed by 0.01 e in the median, and by about 0.3 e at most, in perchlorates, where our DFT code's match a calculation with all the electrons."}, "notes": ["Sites are numbered by element in the order of the structure's list, and are given only where an element's atoms differ by 0.05 e or more.", "A Bader charge is not an oxidation state: in a salt it's usually smaller, and in an alloy it also counts how the atoms share the space.", "Our own script averages the atoms' charges, and gives any maximum of the density on a bond between two like atoms of a non-metal or metalloid to those atoms.", "The remaining notes are on the crystal's structure and ground state.", "The gap in r²SCAN is typically 20 to 30% too narrow, by our tests."], "caution": "The crystal's structure or ground state is in some doubt; see the notes after the results.", "values": {"mean_charges_e": {"Sr": 1.73, "H": 0.62, "P": 3.86, "O": -1.47}, "charges_of_unlike_sites_e": {"O1": -1.56, "O2": -1.55, "O3": -1.6, "O4": -1.24, "O5": -1.56, "O6": -1.26, "O7": -1.27, "O8": -1.61, "O9": -1.56}, "mean_basin_volumes_Å3": {"Sr": 16.9, "H": 1.9, "P": 3.0, "O": 17.0}}, "structure": {"cell": {"a": 6.617, "b": 7.335, "c": 8.576, "alpha": 102.08, "beta": 109.91, "gamma": 95.35}, "sites": [["Sr", "2i", 0.096, 0.254, 0.1912], ["H", "2i", 0.2306, 0.5108, 0.7407], ["H", "2i", 0.2517, 0.4665, 0.9129], ["H", "2i", 0.2823, 0.1442, 0.8972], ["H", "2i", 0.341, 0.3264, 0.5717], ["H", "2i", 0.3433, 0.5317, 0.5556], ["H", "2i", 0.4772, 0.2959, 0.0415], ["P", "2i", 0.2593, 0.8035, 0.2609], ["P", "2i", 0.3434, 0.9076, 0.6263], ["O", "2i", 0.1393, 0.8973, 0.1275], ["O", "2i", 0.1949, 0.9171, 0.7228], ["O", "2i", 0.2016, 0.8872, 0.4274], ["O", "2i", 0.2442, 0.4127, 0.5332], ["O", "2i", 0.2356, 0.595, 0.2239], ["O", "2i", 0.2425, 0.5714, 0.8575], ["O", "2i", 0.3177, 0.2592, 0.9896], ["O", "2i", 0.4813, 0.1192, 0.6756], ["O", "2i", 0.4946, 0.7677, 0.6385]], "relaxed_in": "r²SCAN", "starting_structure": "a calculated one from the Materials Project"}, "ground_state": {"method": "r²SCAN", "program": "our DFT code", "energy_above_hull_meV_per_atom": 25, "magnetic_order": "none"}, "notes_on_the_results": {"notes": ["The remaining notes are on the crystal's structure and ground state.", "The crystal lies 25 meV per atom above another structure of this formula, one built by analogy with a form of CaH₆P₂O₉, in space group P-1 too but with its atoms arranged differently."]}, "run_times": {"this_property": ["Our DFT code, r²SCAN single point with Bader charges (36 atoms, 112 k-points): 24 s on 16 vCPUs (AMD EPYC)."]}}